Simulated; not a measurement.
{"formula": "NaMn2Mo2O10H3", "space_group": "C2/m", "property": "Bader charges", "method": {"name": "r²SCAN+U (U = 1.7 eV on Mn and 2.7 eV on Mo), with Bader's analysis of the density", "program": "our DFT code", "known_error": "In our tests on over 100 crystals, our DFT code's and VASP's mean charges of an element differed by 0.01 e in the median, and by about 0.3 e at most, in perchlorates, where our DFT code's match a calculation with all the electrons."}, "notes": ["Sites are numbered by element in the order of the structure's list, and are given only where an element's atoms differ by 0.05 e or more.", "A Bader charge is not an oxidation state: in a salt it's usually smaller, and in an alloy it also counts how the atoms share the space.", "Our own script averages the atoms' charges, and gives any maximum of the density on a bond between two like atoms of a non-metal or metalloid to those atoms.", "The remaining notes are on the crystal's structure and ground state.", "In our tests on oxides of divalent Mn or Ni, the gap in r²SCAN with a U was mostly too narrow, by up to 1.8 eV.", "r²SCAN+U can choose the wrong magnetic order, or give one to a crystal that really has none."], "values": {"mean_charges_e": {"Na": 0.91, "Mn": 1.6, "Mo": 2.74, "O": -1.15, "H": 0.64}, "charges_of_unlike_sites_e": {"O1": -1.33, "O2": -1.02, "O3": -1.21, "O4": -1.1}, "mean_basin_volumes_Å3": {"Na": 9.1, "Mn": 9.9, "Mo": 10.8, "O": 15.9, "H": 1.5}}, "structure": {"cell": {"a": 9.473, "b": 6.529, "c": 7.679, "beta": 115.97}, "sites": [["Na", "2a", 0, 0, 0], ["Mn", "4f", 0.25, 0.25, 0.5], ["Mo", "4i", 0.4149, 0, 0.2057], ["O", "4i", 0.142, 0, 0.5825], ["O", "4i", 0.2573, 0, 0.9774], ["O", "4i", 0.3306, 0, 0.3778], ["O", "8j", 0.0337, 0.2804, 0.2353], ["H", "2c", 0, 0, 0.5], ["H", "4i", 0.1737, 0, 0.7223]], "relaxed_in": "r²SCAN+U (U = 1.7 eV on Mn and 2.7 eV on Mo)", "starting_structure": "a calculated one from the Materials Project"}, "ground_state": {"method": "r²SCAN+U", "program": "our DFT code", "energy_above_hull_meV_per_atom": 0, "magnetic_order": "antiferromagnetic"}, "run_times": {"this_property": ["Our DFT code, r²SCAN+U single point with Bader charges (36 atoms, 96 k-points, spin-polarised): 57 s on 16 vCPUs (Intel Xeon)."]}}